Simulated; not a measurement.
{"formula": "Sc5Ge2Te2", "space_group": "Cmce", "property": "surface energy and work function", "of": {"face": "(1 0 0)", "termination": "Te, with 2 Sc at 1.18 Å beneath it as cut"}, "method": {"name": "r²SCAN on a slab", "program": "dft", "known_error": "In our r²SCAN tests on four faces of Fe and Ni, work functions were 0.25 to 1.0 eV too low, and Fe's mean surface energy matched measurement; other magnets' are untested."}, "notes": ["The slab was started in the crystal's magnetic order, and no other was tried at the face.", "The surface stress is rough: in our test on one face of a metal, it went from 0.8 to 1.9 N/m with the mesh and the thickness.", "The moments are sizes, for each element's outermost atoms, however deep those lie. Each is within a sphere whose radius is about 0.4 of its atom's shortest bond, so a change in that bond at the face changes the value by that alone.", "The cut breaks 14.5 Sc–Te (2.99 Å) bonds per nm², for the two new faces together.", "The slab is bare and stoichiometric. A learned potential (PET-OMat) chose its cut and starting positions, from which r²SCAN relaxed it. A reconstruction may have been missed, and no other thickness was tried.", "The values leave out spin–orbit coupling."], "caution": "The crystal's structure or ground state is in some doubt; see the notes after the results.", "values": {"surface_energy_J_per_m2": 0.44, "work_function_eV": 3.75, "tensile_surface_stress_averaged_over_directions_N_per_m": 1.5, "outer_atoms_move_out_from_slab_middle_A": {"Te": 0.07}, "moment_within_spheres_of_topmost_atoms_μB": {"Sc": 0.28}, "their_moment_within_spheres_in_the_crystal_μB": {"Sc": 0.21}}, "structure": {"cell": {"a": 14.33, "b": 7.437, "c": 7.418}, "sites": [["Sc", "4a", 0, 0, 0], ["Sc", "16g", 0.123, 0.1594, 0.3377], ["Ge", "8f", 0, 0.1407, 0.6386], ["Te", "8d", 0.2052, 0, 0]], "relaxed_in": "r²SCAN", "starting_structure": "a calculated one from the Alexandria database", "slab": {"atoms": 36, "thickness_A": 14.3, "surface_cell": {"a": 7.44, "b": 7.42, "gamma": 90.0}}}, "ground_state": {"method": "r²SCAN", "program": "dft", "energy_above_hull_meV_per_atom": 30, "magnetic_order": "ferromagnetic", "kind_of_order_is_decided_in_this_method": false}, "notes_on_the_results": {"notes": ["The remaining notes are on the crystal's structure and ground state.", "The magnetic order is undecided, since the lowest states are too close to rank with confidence. DFT often gives a metal weak moments that the real one lacks, so this one's may not be real."]}, "run_times": {"this_property": ["The learned potential PET-OMat, first guess at the structure, which DFT may not use (18 atoms): 7 s on 4 vCPUs (AMD EPYC).", "The learned potential PET-OMat, screening and relaxations of candidate slabs, 3 runs (at most 96 atoms): from 44 s (1 face) to 3.2 min (14 faces) on 16 vCPUs, summing to 5.2 min.", "r²SCAN relaxation in a fixed cell, 5 runs (spin-polarised, cell with vacuum): from 75 s (36 atoms, 25 k-points, 4 steps) to 7.8 min (72 atoms, 15 k-points, 5 steps) on 16 vCPUs (AMD EPYC), summing to 19 min.", "r²SCAN single point, 10 runs (spin-polarised): from 84 s (18 atoms, 576 k-points) to 9.0 min (72 atoms, 28 k-points, cell with vacuum) on 16 vCPUs, summing to 39 min.", "Together these used 17 vCPU-hours.", "These runs were for 5 cuts of its faces together."]}}